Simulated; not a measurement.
{"formula": "CaAu2Ge2", "space_group": "I4/mmm", "property": "optical response and colour of a metal", "method": {"name": "r²SCAN", "program": "dft", "known_error": "In our tests on 21 metals, its reflectance near 633 nm missed the measured one by 4 percentage points in the median, but by 19 to 28 in copper, TiN and AuAl₂, and in an earlier test by 38 in VN."}, "notes": ["The spectrum is that of independent particles, without local fields or spin–orbit coupling. The free electrons' damping isn't calculated, but taken as 0.1 eV. The transitions between bands are smeared by 0.1 eV, and their lifetimes, which would smooth peaks and dips, are left out.", "A reflectance is a flat surface's at normal incidence, and the colour is that of its mirror reflection in daylight. They and ε are means over polarisations. The film is free-standing and has that mean ε, and the sunlight is AM1.5G. The sphere is far smaller than the wavelength, and a value for a range is a mean over photon energy. The dip is the lowest clear local minimum from 390 to 750 nm, and its place is only rough.", "r²SCAN puts the filled d bands of Au too high, so any transitions from them begin too low, in a true metal by some tenths of an eV.", "The lowest plasmon is taken as the first energy at which ε₁ rises through zero with an ε₂ under 2, or under 5 if that zero is sharp. The strongest peak of energy loss can lie far higher. Over 8 eV ε₁ often grazes zero, so the plasmon can be many eV wide, and another zero could have counted. Its energy hasn't been tested against measurement."], "values": {"unscreened_plasma_energy_of_free_electrons_eV": 5.85, "least_unscreened_plasma_energy_over_polarisations_eV": 5.22, "polarisation_of_plasmon_and_onset": "along c", "lowest_plasmon_eV": 13.81, "interband_onset_eV": null, "reflectance_percent": {"450 nm": 53, "550 nm": 45, "633 nm": 40, "650 nm": 40}, "permittivity_at_633_nm": {"ε1": 4.7, "ε2": 9.4}, "dip_in_reflectance": {"wavelength_nm": 640, "reflectance_percent": 40}, "interband_ε2": {"0.5 eV": 23, "0.75 eV": 19, "1 eV": 15, "1.25 eV": 9.2, "1.5 eV": 7.9, "2 eV": 9.3, "3 eV": 18, "5 eV": 6.3}, "colour_CIELAB": {"L*": 73, "a*": -2, "b*": -8, "C*": 9}, "sunlight_absorbed_by_an_opaque_piece_percent": 43, "daylight_through_a_10_nm_film_percent": 33, "width_of_hyperbolic_range_eV": 0.0, "absorption_of_a_small_sphere_in_water_um2_per_um3": {"400 to 700 nm": 14, "700 to 1350 nm": 8.8}, "mean_interband_ε2_from_800_to_2500_nm": 14}, "structure": {"cell": {"a": 4.451, "c": 10.326}, "sites": [["Ca", "2a", 0, 0, 0], ["Au", "4d", 0, 0.5, 0.25], ["Ge", "4e", 0, 0, 0.3822]], "relaxed_in": "r²SCAN", "starting_structure": "a calculated one from the Alexandria database"}, "ground_state": {"method": "r²SCAN", "program": "dft", "energy_above_hull_meV_per_atom": 39, "magnetic_order": "none"}, "notes_on_the_results": {"notes": ["The free electrons' plasma energy is 5.85 eV (5.2 across c and 6.9 along c). The plasmon is given for light polarised along c, where the crystal conducts best. With the transitions between bands, the lowest plasmon lies at 13.81 eV, where that polarisation's ε₁ rises through zero and ε₂, with the free electrons' part, is 0.86.", "Up to 8 eV, the mean ε₂ of the transitions between bands has a local peak of 21 at 2.6 eV. For light polarised along c, the ε₂ of the transitions between bands is already over 1 at 0.3 eV, the lowest energy that is looked at, so no onset is given. A clear window, in which it stays under 1 just above the plasmon, is looked for only where the plasmon lies under 5 eV.", "At 633 nm, by axis, ε is 8.6 + 8.7i across c and −3.0 + 11i along c. Depending on the polarisation, it reflects 34% across c and 50% along c, a contrast of 16 points.", "Between 0.5 and 5 eV, a small sphere of it in water absorbs with its most prominent peak at 1.84 eV, where its cross-section for each volume is 14 μm² per μm³ and ε is −5.4 + 8.5i for the polarisation that absorbs most. By 5 eV that cross-section has risen further, to 78. The sphere's plasmon needs ε₁ near −3.5 and a small ε₂.", "From 1.45 eV to 2.89 eV, ε₁ is negative for one polarisation and positive for another. But to count as hyperbolic it has to be larger in size than ε₂ in both, and no such range is 0.05 eV wide. Within that stretch it comes nearest at 1.82 eV, where ε is 6.2 + 8.9i across c and −6.0 + 8.3i along c.", "The remaining notes are on the crystal's structure and ground state.", "The crystal's relaxation began in space group C2/m with 5 atoms in the primitive cell, and ended within 0.03 Å of the higher symmetry of space group I4/mmm."]}, "run_times": {"this_property": ["r²SCAN single point with independent-particle optics (5 atoms, 600 k-points, 74 bands, k·p interpolation between the k-points): 70 s on 4 vCPUs (AMD EPYC)."]}}